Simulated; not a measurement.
{"formula": "MgSnAs2", "space_group": "I-42d", "property": "Bader charges", "method": {"name": "r²SCAN+rVV10, with Bader's analysis of the density", "program": "our DFT code", "known_error": "In our tests on over 100 crystals, our DFT code's and VASP's mean charges of an element differed by 0.01 e in the median, and by about 0.3 e at most, in perchlorates, where our DFT code's match a calculation with all the electrons."}, "notes": ["A Bader charge is not an oxidation state: in a salt it's usually smaller, and in an alloy it also counts how the atoms share the space.", "Our own script averages the atoms' charges, and gives any maximum of the density on a bond between two like atoms of a non-metal or metalloid to those atoms.", "The values leave out spin–orbit coupling."], "caution": "The crystal's structure or ground state is in some doubt; see the notes after the results.", "values": {"mean_charges_e": {"Mg": 1.59, "Sn": 0.85, "As": -1.22}, "mean_basin_volumes_Å3": {"Mg": 7.2, "Sn": 24.8, "As": 38.7}}, "structure": {"cell": {"a": 6.072, "c": 11.871}, "sites": [["Mg", "4a", 0, 0, 0], ["Sn", "4b", 0, 0, 0.5], ["As", "8d", 0.2499, 0.25, 0.125]], "relaxed_in": "r²SCAN+rVV10", "starting_structure": "a calculated one from the Materials Project"}, "ground_state": {"method": "r²SCAN+rVV10", "program": "our DFT code", "energy_above_hull_meV_per_atom": 0, "magnetic_order": "none"}, "notes_on_the_results": {"notes": ["The remaining notes are on the crystal's structure and ground state.", "At its size, the gap in r²SCAN+rVV10 is typically 20 to 40% too narrow, by our tests, and can be under half the real one."]}, "run_times": {"this_property": ["Our DFT code, r²SCAN+rVV10 single point with Bader charges (8 atoms, 200 k-points): 25 s on 4 vCPUs (AMD EPYC)."]}}